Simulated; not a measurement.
{"formula": "W3Te2Se4", "space_group": "P-6m2", "property": "electric field gradients and quadrupole couplings", "method": {"name": "r²SCAN+rVV10", "program": "dft", "known_error": "In our tests on 74 crystals, 83 quadrupole couplings of various elements lay typically 10% from the measured ones, and within 25% four times in five, though small ones can be far off."}, "notes": ["The gradients are for atoms at rest. Vzz is the tensor's principal value of largest size. A site's number counts its element's sites in the structure's order.", "Spin–orbit coupling is left out, which can move the gradients at and beside W and Te. In our tests it moved some heavy elements' by next to nothing, and Bi's in Bi₂Se₃ by over half.", "We haven't compared a gradient at W1 and W2 with measurement, so the known error doesn't cover it.", "The remaining notes are on the crystal's structure and ground state.", "Without spin–orbit coupling, a narrow gap in r²SCAN+rVV10 of a compound of Sb, Te, Hg or Tl can be too wide as well as too narrow.", "With spin–orbit coupling a gap in r²SCAN+rVV10 is usually too narrow, so it needn't be nearer the real one than the gap without."], "structure": {"cell": {"a": 3.373, "c": 20.91}, "sites": [["W", "1a", 0, 0, 0], ["W", "2h", "1/3", "2/3", 0.3295], ["Te", "2h", "1/3", "2/3", 0.0893], ["Se", "2g", 0, 0, 0.251], ["Se", "2g", 0, 0, 0.4079]], "relaxed_in": "r²SCAN+rVV10", "starting_structure": "a calculated one from the Alexandria database"}, "values": {"sites": {"W1": {"Vzz_1e21_V_per_m2": -11.9, "asymmetry": 0.0}, "W2": {"Vzz_1e21_V_per_m2": -19.3, "asymmetry": 0.0}, "Te": {"Vzz_1e21_V_per_m2": -14.6, "asymmetry": 0.0}, "Se1": {"Vzz_1e21_V_per_m2": -9.4, "asymmetry": 0.0, "Vzz_axis": "along c"}, "Se2": {"Vzz_1e21_V_per_m2": -10.1, "asymmetry": 0.0, "Vzz_axis": "along c"}}}, "ground_state": {"method": "r²SCAN+rVV10", "program": "dft", "energy_above_hull_meV_per_atom": 50, "magnetic_order": "none"}, "notes_on_the_results": {"notes": ["By Löwdin's projections, Se1's p orbital along the axis of Vzz holds 1.53 electrons, and the two across it 1.39 each on average; Se2's p orbital along the axis of Vzz holds 1.53 electrons, and the two across it 1.38 each on average. These counts move charge from anions to cations, so they compare only between sites with like neighbours, and to about 0.03 electron. In our tests an imbalance of under 0.2 electron followed the gradient poorly."]}, "run_times": {"this_property": ["r²SCAN+rVV10 single point with electric field gradients (9 atoms, 242 k-points): 27 s on 4 vCPUs (AMD EPYC).", "r²SCAN+rVV10 single point (9 atoms, 242 k-points): 34 s on 4 vCPUs (AMD EPYC).", "Together these used 4.1 vCPU-minutes."]}}